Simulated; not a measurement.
{"formula": "BeGeAsP", "space_group": "I2_12_12_1", "property": "electric field gradients and quadrupole couplings", "method": {"name": "r²SCAN", "program": "dft", "known_error": "In our tests on 74 crystals, 83 quadrupole couplings of various elements lay typically 10% from the measured ones, and within 25% four times in five, though small ones can be far off."}, "notes": ["The gradients are for atoms at rest. Vzz is the tensor's principal value of largest size. A coupling is the size of eQVzz/h, for the isotope's tabulated quadrupole moment Q (Stone, IAEA, INDC(NDS)-0833, 2021)."], "values": {"sites": {"Be": {"Vzz_1e21_V_per_m2": 0.086, "asymmetry": 0.62, "isotope": "9Be", "quadrupole_coupling_size_MHz": 0.11, "highest_NQR_line_MHz": 0.059}, "Ge": {"Vzz_1e21_V_per_m2": -0.71, "asymmetry": 0.02, "isotope": "73Ge", "quadrupole_coupling_size_MHz": 3.36, "highest_NQR_line_MHz": 0.559}, "As": {"Vzz_1e21_V_per_m2": -21.4, "asymmetry": 0.62, "Vzz_axis": "at 31° to its shortest bond (to Be)", "isotope": "75As", "quadrupole_coupling_size_MHz": 161, "highest_NQR_line_MHz": 85.6}, "P": {"Vzz_1e21_V_per_m2": -8.66, "asymmetry": 0.68}}}, "structure": {"cell": {"a": 5.284, "b": 5.297, "c": 10.628}, "sites": [["Be", "4c", 0, 0.25, 0.1184], ["Ge", "4c", 0, 0.25, 0.6221], ["As", "4a", 0.2182, 0, 0.25], ["P", "4b", 0.25, 0.4777, 0]], "relaxed_in": "r²SCAN", "starting_structure": "a calculated one from the Open Quantum Materials Database"}, "ground_state": {"method": "r²SCAN", "program": "dft", "energy_above_hull_meV_per_atom": 8, "magnetic_order": "none"}, "notes_on_the_results": {"notes": ["By Löwdin's projections, As's p orbital along the axis of Vzz holds 1.33 electrons, and the two across it 1.07 each on average. These counts move charge from anions to cations, so they compare only between sites with like neighbours, and to about 0.03 electron. In our tests such counts followed large changes of a gradient, but not always those of about 10%.", "The remaining notes are on the crystal's structure and ground state.", "At its size, the gap in r²SCAN is typically 20 to 40% too narrow, by our tests, and can be under half the real one."]}, "run_times": {"this_property": ["r²SCAN single point with electric field gradients (8 atoms, 245 k-points): 10 s on 4 vCPUs (AMD EPYC).", "r²SCAN single point (8 atoms, 245 k-points): 14 s on 4 vCPUs (AMD EPYC).", "Together these used 96 vCPU-seconds."]}}